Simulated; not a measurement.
{"formula": "La2UPuN6", "space_group": "P2_1/c", "property": "effective masses", "method": {"name": "r²SCAN without spin–orbit coupling or phonons, as the bare bands' conductivity masses, averaged over each edge's carriers at 300 K", "program": "The DFT code and BoltzTraP2 26.3.1"}, "notes": ["A carrier's mass is the harmonic mean over directions.", "The distance to the next band is the least at one k-point, among the states within 0.1 eV of the edge.", "A density-of-states mass is that of one band with both spins which would hold as many carriers.", "The moments are held in their order, which a real crystal may have lost at 300 K. Another order, even of nearly the same energy, can halve or double a heavy mass.", "In reality an actinide's 5f bands are much changed by spin–orbit coupling and by correlation, which are left out, so the figures for any edge that is made of them are only a rough guide.", "Coordinates of k are in the reciprocal axes of the conventional cell.", "The remaining notes are on the crystal's structure and ground state.", "A partly filled 5f shell has several states in r²SCAN, and a calculation can end in one that is up to 0.1 eV per atom above the lowest, with another gap and another ranking of the magnetic orders. In our tests against measurement, r²SCAN bound U₂N₃ too strongly, by 0.12 to 0.15 eV per atom, though it had UN's formation energy right.", "r²SCAN puts the filled 5f levels of plutonium too high and the empty ones too low, so the real gap may be much wider than r²SCAN's.", "With spin–orbit coupling a gap in r²SCAN is usually too narrow, so it needn't be nearer the real one than the gap without.", "r²SCAN can choose the wrong magnetic order, or give one to a crystal that really has none."], "caution": "Some of these results are doubtful; see the notes after them.", "structure": {"cell": {"a": 5.892, "b": 6.063, "c": 10.256, "beta": 123.97}, "sites": [["La", "4e", 0.2618, 0.0463, 0.7554], ["U", "2a", 0, 0, 0], ["Pu", "2d", 0.5, 0, 0.5], ["N", "4e", 0.1398, 0.0285, 0.2353], ["N", "4e", 0.2902, 0.6846, 0.05], ["N", "4e", 0.3285, 0.1949, 0.0446]], "relaxed_in": "r²SCAN", "starting_structure": "a calculated one from the Alexandria database"}, "values": {"electron_mass_mₑ": 4.0, "electron_masses_by_direction_mₑ": {"at 13° from the normal to the bc plane": 2.4, "along b": 4.3, "at 13° from c": 8.9}, "electron_density_of_states_mass_mₑ": 2.6, "effective_density_of_conduction_states_at_300_K_per_cm3": 1e+20, "conduction_bottom_at": "zone-boundary point k = (0.5, 0, 0)", "distance_to_the_next_conduction_band_of_its_spin_eV": 0.05, "distance_to_the_conduction_bottom_of_the_other_spin_eV": 0.56, "hole_mass_mₑ": 4.0, "hole_masses_by_direction_mₑ": {"along c": 2.7, "normal to the bc plane": 4.4, "along b": 7.2}, "hole_density_of_states_mass_mₑ": 3.9, "effective_density_of_valence_states_at_300_K_per_cm3": 1.9e+20, "valence_top_at": "near k = (0, 0.22, 0)", "distance_to_the_next_valence_band_of_its_spin_eV": 0.0, "distance_to_the_valence_top_of_the_other_spin_eV": 0.19}, "ground_state": {"method": "r²SCAN", "program": "dft", "energy_above_hull_meV_per_atom": 31, "magnetic_order": "ferromagnetic", "kind_of_order_is_decided_in_this_method": false}, "notes_on_the_results": {"notes": ["HSE06 puts the conduction bottom at Γ, so the electrons' masses may differ from these.", "HSE06 puts the valence top at Γ, so the holes' masses may differ from these.", "The gap of these bands, 0.76 eV, is well under HSE06's, 1.91, so their edges may be other states than the real ones, or have other shapes.", "The remaining notes are on the crystal's structure and ground state.", "The ground state's moments on plutonium are the spins alone, without the orbital moments that spin–orbit coupling brings. The real moments on plutonium, and their order, may be quite different, or they may vanish.", "The magnetic order is undecided, since the lowest states are too close to rank with confidence.", "The gap depends on the order: in r²SCAN and on the same k-points, another state, with opposed spins and no net moment, has a gap that is 0.14 eV wider."], "on_the_method": {"known_error": "We have no test on magnets or on bands as narrow as its electrons' and holes', whose masses depend strongly on the functional, and whose real carriers often hop as small polarons."}}, "run_times": {"this_property": ["r²SCAN single point with band energies, 5 runs (20 atoms, 144 k-points, spin-polarised): from 2.0 min (bands at 63 k-points) to 5.8 min (bands at 320 k-points) on 16 vCPUs (Intel Xeon), summing to 20 min.", "BoltzTraP2, band interpolation and Boltzmann transport (20 atoms, 13 bands, 585 irreducible k-points): 6 s on 4 vCPUs (Intel Xeon).", "Together these used 5.4 vCPU-hours."]}}